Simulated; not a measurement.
{"formula": "Nb2B3", "space_group": "Cmcm", "property": "dilute substitutional solute", "of": {"solute": "S"}, "method": {"name": "r²SCAN supercell, relaxed in a fixed cell and corrected for its strain", "program": "dft", "known_error": "In pure non-magnetic metals, plain r²SCAN missed 22 measured heats of solution by 0.13 eV on average and up to 0.5, 32 changes of volume by 0.6 Å³ and up to 3.8, with transition metals' the worst, and 18 bindings with a vacancy by 0.07 eV and up to 0.2, and all three heats at saturation were 0.3 to 0.7 eV too high; no compound was checked."}, "notes": ["One atom of S took the place of one of Nb or B in a supercell of 90 atoms that repeats every 9.4 Å, and the atoms were relaxed in the fixed cell. Each of five unlike sites was calculated.", "An element's sites are numbered in the order in which the structure lists them."], "structure": {"cell": {"a": 3.308, "b": 19.487, "c": 3.128}, "sites": [["Nb", "4c", 0, 0.0689, 0.25], ["Nb", "4c", 0, 0.7975, 0.25], ["B", "4c", 0, 0.3844, 0.25], ["B", "4c", 0, 0.477, 0.25], ["B", "4c", 0, 0.6652, 0.25]], "relaxed_in": "r²SCAN", "starting_structure": "a calculated one from the Materials Project"}, "values": {"replaces": "Nb", "site": ["Nb", "4c", 0, 0.7975, 0.25], "heat_of_solution_from_its_element_eV": 2.64, "chemical_potential_of_the_replaced_atom_for_that_heat_from_its_element_eV": -1.39, "heat_of_solution_at_saturation_eV": 3.99, "change_of_volume_Å3_per_solute_atom": 1.6}, "ground_state": {"method": "r²SCAN", "program": "dft", "energy_above_hull_meV_per_atom": 0, "magnetic_order": "none"}, "notes_on_the_results": {"notes": ["Its heat of solution on Nb2 is 2.64 eV, counted from orthorhombic S₈ (space group Fddd). That is for the growth of the host that favours the solute most, with a chemical potential, counted from the element at 0 K, of −1.39 eV for Nb, in equilibrium with solid Nb₅B₁₂ from our own calculations. The heat would be 2.70 eV on B3, 4.16 eV on B1, 4.70 eV on Nb1 and 4.96 eV on B2, in the growth that favours each. So those differences needn't be site preferences. The S prefers the site of Nb2 to that of B3 by 0.18 eV where the host is grown poorest in Nb, and the site of B3 to that of Nb2 by 0.13 eV where it is poorest in B. At saturation the heat on Nb2 is 3.99 eV, with chemical potentials, counted from the elements at 0 K, of −1.35 eV for S and −1.39 eV for Nb, in equilibrium with solid Nb₅B₁₂ from our own calculations and solid NbBS from our own calculations. That heat depends on how stable solid Nb₅B₁₂ and solid NbBS really are, for which only a predicted structure was used. The higher the heat at saturation, the less dissolves.", "With the S on Nb2, relaxing moves the nearest atoms: 7 B by between 0.05 Å inwards and 0.18 Å outwards. The S ends 0.83 Å off the site, and as nearest neighbours has 1 B at 1.93 Å. By the cell's stress and the host's bulk modulus, each atom of S would swell the crystal by 1.6 Å³, or 16% of a mean atom's volume. This state has no moments, and no run started with one on the solute.", "On B3 the S would change the volume by +6.3 Å³, and has 2 B at 2.12 Å and 5 Nb at 2.38 to 2.41 Å. On B1 it would change the volume by +7.0 Å³, and has 3 B at 1.98 to 2.09 Å. On Nb1 it would change the volume by +3.5 Å³, ends 0.84 Å off the site, and has 6 B at 2.03 to 2.35 Å and 2 Nb at 2.38 Å. On B2 it would change the volume by +7.2 Å³, and has 3 B at 1.98 Å.", "No site between the atoms was calculated. Each cell was relaxed again after the S had been pushed 0.3 Å off its place, so that no symmetry could hold it. That gained no more than 0.02 eV. A lower form may still have been missed. Zero-point motion and the entropy of vibrations are left out."]}, "run_times": {"this_property": ["Choice of a supercell: 3 s on 16 vCPUs (AMD EPYC).", "r²SCAN single point, 13 runs: from 18 s (10 atoms, 1,296 k-points) to 2.7 min (90 atoms, 144 k-points) on 16 vCPUs, summing to 15 min.", "r²SCAN relaxation in a fixed cell, 15 runs (90 atoms, 16 k-points): from 27 s (4 steps) to 74 s (8 steps) on 16 vCPUs (AMD EPYC), summing to 10 min.", "Together these used 6.8 vCPU-hours.", "Its runs, timed or not, include those on the perfect crystal, but not any shared ones behind its elements' energies and its competing phases."]}}